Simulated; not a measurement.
{"formula": "Sc2ZrN3", "space_group": "Immm", "property": "surface energy and work function", "of": {"face": "(0 1 1)", "terminations": ["N, with Zr at 0.68 Å beneath it as cut", "Sc, with N at 0.69 Å and Sc at 1.37 Å beneath it as cut"]}, "method": {"name": "r²SCAN on a slab", "program": "dft", "known_error": "In our r²SCAN tests, work functions were 0.2 eV too low on average and up to 0.7 (37 faces of 16 crystals), and five elements' mean surface energies within 21% of measurement; compounds' are untested."}, "notes": ["The surface stress is rough: in our test on one face of a metal, it went from 0.8 to 1.9 N/m with the mesh and the thickness.", "The cut breaks 29.4 Sc–Zr (3.19 to 3.20 Å), 23.5 Sc–N (2.26 Å), 11.8 Sc–Sc (3.19 Å) and 5.9 Zr–N (2.26 Å) bonds per nm², for the two new faces together.", "The slab's two sides differ, so its energy and stress are their means, and any pair of numbers is in the order of the terminations.", "The slab is bare and stoichiometric. A learned potential (PET-OMat) chose its cut and starting positions, from which r²SCAN relaxed it, with its middle held. A reconstruction may have been missed, and no other thickness was tried."], "structure": {"cell": {"a": 3.202, "b": 4.521, "c": 9.598}, "sites": [["Sc", "4i", 0, 0, 0.3322], ["Zr", "2a", 0, 0, 0], ["N", "2d", 0.5, 0, 0.5], ["N", "4j", 0.5, 0, 0.1659]], "relaxed_in": "r²SCAN", "starting_structure": "a calculated one from the Alexandria database", "slab": {"atoms": 24, "thickness_A": 16.4, "surface_cell": {"a": 3.2, "b": 5.54, "gamma": 73.2}}}, "values": {"mean_surface_energy_J_per_m2": 2.69, "work_function_eV": [4.16, 3.4], "mean_tensile_surface_stress_averaged_over_directions_N_per_m": -0.5, "outer_atoms_move_out_from_slab_middle_A": [{"N": -0.26}, {"Sc": -0.1}]}, "ground_state": {"method": "r²SCAN", "program": "dft", "energy_above_hull_meV_per_atom": 0, "magnetic_order": "none"}, "notes_on_the_results": {"notes": ["Another cut of this face gives 2.55 J/m², as the mean of its two sides.", "Another cut of this face gives 2.68 J/m²."]}, "run_times": {"this_property": ["The learned potential PET-OMat, first guess at the structure, which DFT may not use (6 atoms): 8 s on 4 vCPUs (AMD EPYC).", "The learned potential PET-OMat, screening and relaxations of candidate slabs, 3 runs (at most 112 atoms): from 25 s (1 face) to 3.5 min (14 faces) on 16 vCPUs (AMD EPYC), summing to 4.4 min.", "r²SCAN relaxation in a fixed cell (30 atoms, 64 k-points, cell with vacuum, 6 steps): 29 s on 16 vCPUs (AMD EPYC).", "r²SCAN single point (30 atoms, 144 k-points, cell with vacuum): 29 s on 16 vCPUs (AMD EPYC).", "r²SCAN single point (6 atoms, 4,176 k-points): 28 s on 4 vCPUs (Intel Xeon 6975P-C).", "r²SCAN relaxation in a fixed cell, 4 runs (cell with vacuum): from 46 s (36 atoms, 48 k-points, 6 steps) to 2.9 min (48 atoms, 42 k-points, 6 steps) on 16 vCPUs, summing to 5.9 min.", "r²SCAN single point, 6 runs: from 26 s (36 atoms, 108 k-points, cell with vacuum) to 92 s (48 atoms, 90 k-points, cell with vacuum) on 16 vCPUs, summing to 5.0 min.", "r²SCAN single point (6 atoms, 2,720 k-points): 48 s on 4 vCPUs (AMD EPYC).", "Together these used 4.4 vCPU-hours.", "These runs were for 5 cuts of its faces together."]}}